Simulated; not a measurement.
{"formula": "NbW3Mo2", "space_group": "Imma", "property": "optical response and colour of a metal", "method": {"name": "r²SCAN", "program": "dft", "known_error": "In our tests on 21 metals, its reflectance near 633 nm missed the measured one by 4 percentage points in the median, but by 19 to 28 in copper, TiN and AuAl₂, and in an earlier test by 38 in VN."}, "notes": ["The spectrum is that of independent particles, without local fields or spin–orbit coupling. The free electrons' damping isn't calculated, but taken as 0.1 eV. The transitions between bands are smeared by 0.1 eV, and their lifetimes, which would smooth peaks and dips, are left out.", "A reflectance is a flat surface's at normal incidence, and the colour is that of its mirror reflection in daylight. They and ε are means over polarisations. The film is free-standing and has that mean ε, and the sunlight is AM1.5G. The sphere is far smaller than the wavelength, and a value for a range is a mean over photon energy.", "The lowest plasmon is taken as the first energy at which ε₁ rises through zero with an ε₂ under 2, or under 5 if that zero is sharp. The strongest peak of energy loss can lie far higher. Over 8 eV ε₁ often grazes zero, so the plasmon can be many eV wide, and another zero could have counted. Its energy hasn't been tested against measurement."], "values": {"unscreened_plasma_energy_of_free_electrons_eV": 7.01, "least_unscreened_plasma_energy_over_polarisations_eV": 6.91, "polarisation_of_plasmon_and_onset": "none, as they are those of the mean ε", "lowest_plasmon_eV": 10.63, "interband_onset_eV": null, "reflectance_percent": {"450 nm": 55, "550 nm": 55, "633 nm": 59, "650 nm": 60}, "permittivity_at_633_nm": {"ε1": -1.6, "ε2": 26}, "interband_ε2": {"0.5 eV": 24, "0.75 eV": 20, "1 eV": 28, "1.25 eV": 33, "1.5 eV": 32, "2 eV": 25, "3 eV": 23, "5 eV": 25}, "plasmonic_quality_−ε1/ε2_at_633_nm": 0.06, "colour_CIELAB": {"L*": 79, "a*": 2, "b*": 1, "C*": 3}, "sunlight_absorbed_by_an_opaque_piece_percent": 36, "daylight_through_a_10_nm_film_percent": 18, "width_of_hyperbolic_range_eV": 0.0, "absorption_of_a_small_sphere_in_water_um2_per_um3": {"400 to 700 nm": 10, "700 to 1350 nm": 4.2}, "mean_interband_ε2_from_800_to_2500_nm": 27}, "structure": {"cell": {"a": 4.487, "b": 9.555, "c": 9.017}, "sites": [["Nb", "4e", 0, 0.25, 0.1246], ["W", "4e", 0, 0.25, 0.6256], ["W", "8h", 0, 0.0827, 0.8729], ["Mo", "8h", 0, 0.0807, 0.377]], "relaxed_in": "r²SCAN", "starting_structure": "a calculated one from the Alexandria database"}, "ground_state": {"method": "r²SCAN", "program": "dft", "energy_above_hull_meV_per_atom": 9, "magnetic_order": "none"}, "notes_on_the_results": {"notes": ["The free electrons' plasma energy is 7.01 eV (7.0 along a, 6.9 along b and 7.2 along c). The mean ε₁ first rises through zero at 2.11 eV, but with an ε₂ of 24 that is too damped to count as a plasmon. The lowest zero that is sharp, or has little loss, is the plasmon at 10.63 eV.", "Up to 8 eV, the mean ε₂ of the transitions between bands has local peaks of 33 at 1.4 eV and 25 at 5.0 eV. It is already over 1 at 0.3 eV, the lowest energy that is looked at, so no onset is given. A clear window, in which it stays under 1 just above the plasmon, is looked for only where the plasmon lies under 5 eV.", "The absorption of a small sphere of it in water has no strong, clear peak between 0.5 and 5 eV, but rises to 21 μm² per μm³ by 5 eV. The sphere's plasmon needs ε₁ near −3.5 and a small ε₂.", "From 3.11 eV to 3.45 eV, ε₁ is negative for one polarisation and positive for another, and that is the widest of several such stretches. But to count as hyperbolic it has to be larger in size than ε₂ in both, and no such range is 0.05 eV wide. Within that stretch it comes nearest at 3.40 eV, where ε is 0.44 + 20i along a, 0.73 + 20i along b and −0.09 + 20i along c."]}, "run_times": {"this_property": ["r²SCAN single point with independent-particle optics (12 atoms, 320 k-points, 80-point k-mesh for the optics, 204 bands, k·p interpolation between the k-points): 4.0 min on 4 vCPUs (AMD EPYC)."]}}